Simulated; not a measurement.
{"formula": "Ga2O3", "space_group": "R-3c", "property": "barrier to an ion's migration", "of": {"ion": "Ga", "charge": 3, "mechanism": "vacancy", "path": "the easiest that leads in all three directions"}, "method": {"name": "r²SCAN in a supercell, on paths from nudged elastic bands in the learned potential PET-MAD", "program": "The DFT code, with UPET 0.3.1 and ASE 3.30 for the paths"}, "notes": ["The barrier is the least energy, above the lowest form of one isolated vacancy, at which the hops that were found join into one network in three directions. The energy to make the vacancy, its binding to other defects, and zero-point motion are left out.", "The potential's own values come from structures that the learned potential PET-MAD relaxed and DFT didn't. The potential was trained on r²SCAN, and has no notion of charge.", "Within one search, any second potential only recalculates the energies, with no atom moved, and its figures aren't given here.", "Fixed settings of the search for hops, unless a run says otherwise: BFGS relaxes the defect's forms to 0.015 eV/Å or for 150 steps, whichever comes first. A band starts with 5 to 9 images between its ends, and has springs of 1 eV/Å² and the improved tangent. FIRE moves it to 0.3 eV/Å or for 25 steps, and then, with its top image climbing and looser limits for the others, to 0.04 eV/Å or for 80 steps. A band that passes a resting place is split there. A top image that hasn't settled is then moved on its own, by BFGS. A hop is given up if its ends relax to other places, if over 0.12 eV/Å is left on its top image, or if an atom jumps over 2.2 Å between images. In a larger cell BFGS relaxes each form and saddle to 0.01 eV/Å or for 110 steps, with a saddle kept from moving along its band. Any band still running 120 minutes into the search is stopped, and so is any relaxation at 180 minutes.", "Fixed settings of DFT's correction of a hop: it takes up to 10 quasi-Newton steps, which start from the potential's force constants and move no atom over 0.2 Å. They end once the next is predicted to change the energy by under 0.02 eV, or 0.06 after the last that is allowed, and that change is added. A saddle whose first forces reach 0.15 eV/Å (rms) is also tested by a step off it.", "The remaining notes are on the crystal's structure and ground state.", "The measured crystal that matches it was made under high pressure, and may be only metastable at normal pressure.", "A real form can lie above another if it is made at high pressure or temperature. DFT can also misrank two forms, as r²SCAN puts rutile above anatase, and hcp Co above bcc.", "The gap in r²SCAN is typically 20 to 30% too narrow, by our tests."], "caution": "Some of these results are doubtful; see the notes after them.", "values": {"barrier_in_all_three_directions_eV": 1.69, "hops_calculated_in_DFT": [{"between": "the plain vacancy and the plain vacancy", "length_Å": 3.32, "saddle_above_the_lowest_form_eV": 1.69}, {"between": "the plain vacancy and the plain vacancy", "length_Å": 2.94, "saddle_above_the_lowest_form_eV": 1.78}], "energy_above_the_lowest_form_eV": {"the split vacancy": 0.0, "the plain vacancy": 0.36}, "neighbours_of_the_moving_ion": {"at_the_limiting_saddle": "3 O at 1.71 to 1.91 Å", "nearest_other_atom_there": "O at 2.19 Å", "nearest_O_there_had_they_not_moved": "1.47 to 1.93 Å", "nearest_O_when_it_is_on_its_lattice_site": "6 at 1.93 to 2.07 Å"}, "by_the_learned_potential_alone": {"barrier_in_all_three_directions_without_size_correction_eV": null, "energies_along_the_limiting_hop_without_size_correction_eV": [0.23, 0.44, 1.27, 1.64, 1.5, 1.65, 1.17, 0.47, 0.24], "limiting_hop_bows_by_Å": 0.4}}, "structure": {"cell": {"a": 4.984, "c": 13.443}, "sites": [["Ga", "12c", 0, 0, 0.1446], ["O", "18e", 0.3036, 0, 0.25]], "relaxed_in": "r²SCAN", "starting_structure": "a measured one from the Crystallography Open Database"}, "ground_state": {"method": "r²SCAN", "program": "dft", "energy_above_hull_meV_per_atom": 18, "magnetic_order": "none"}, "notes_on_the_results": {"notes": ["The supercell has 80 atoms and repeats every 10.0 Å, with the crystal's lattice held. The vacancy is made by removing Ga³⁺, against a uniform background charge, so no polaron goes with it. A real vacancy may take a lower charge than that.", "As the potential relaxes it in this supercell, without DFT, the vacancy is split, with one Ga between two empty sites that lie 3.89 Å apart (that Ga has 6 O at 2.00 Å and 6 Ga at 2.94 Å). It is 0.23 eV higher on a single site.", "The path also needs 1 other kind of hop, with a lower saddle, which this calculation left to the potential.", "The barrier isn't corrected for the strain between the defect and its periodic copies, which is often worth 0.1 eV. The potential's correction, from a cell of 320 atoms (14.6 Å), wasn't applied, since its energies, on structures that it relaxed and DFT didn't, shift there against each other by up to 0.32 eV, which is more than strain would explain, so the cell's size may matter more than usual. By a sum over point charges, the charge's interaction with its copies makes the barrier too low by about 1.0 eV divided by the static permittivity, which wasn't calculated.", "In the potential, and before any correction for the cell's size, the limiting hop has a resting place on the way, 0.15 eV below the saddle.", "On the potential's vacancy and saddle, r²SCAN found forces of 0.35 eV/Å (rms). Relaxing them in r²SCAN moved atoms by up to 0.06 Å. That took 2 steps for the vacancy and 2 steps for the saddle.", "The easiest path takes 1.69 eV, by a calculation that rests partly on structures which only the potential relaxed.", "The potential's own barrier has no value, since the vacancy's forms shift against each other by 0.27 eV between supercells of 80 and 320 atoms. Taken as they stand, its energies give 1.65 eV in this supercell.", "The search follows a limited number of forms and hops, and can miss a lower path. Of 11 candidate hops, 9 were followed to a saddle, and 3 of those proved to be several hops in a row.", "The remaining notes are on the crystal's structure and ground state.", "The crystal lies 18 meV per atom above another structure of this formula, a measured one (COD 2004987) in space group C2/m."]}, "run_times": {"this_property": ["The learned potential PET-MAD, relaxations and nudged elastic bands for a vacancy's hops (79 atoms, at least 9 paths, minima and saddles relaxed again with 319 atoms): 20 min on 16 vCPUs (Intel Xeon).", "The learned potential PET-MAD, finite-difference Hessian to precondition DFT's steps, 4 runs (79 atoms): 93 s to 2.1 min each on 4 vCPUs (AMD EPYC), summing to 7.6 min.", "r²SCAN single point, 14 runs (79 atoms, 1 k-point, charged cell): 16 to 54 s each on 4 vCPUs, summing to 5.8 min.", "Together these used 6.1 vCPU-hours."]}}